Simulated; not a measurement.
{"formula": "RuPt6Zn", "space_group": "P4/mmm", "property": "electric field gradients and quadrupole couplings", "method": {"name": "r²SCAN", "program": "our DFT code", "known_error": "In our tests on 74 crystals, none a known magnet or with a U, 83 quadrupole couplings lay typically 10% from the measured ones, but small ones can be far off, and in four salts with nearly degenerate d orbitals Fe's Mössbauer splittings were mostly 1.6 to 3 times too large."}, "notes": ["The gradients are for atoms at rest. Vzz is the tensor's principal value of largest size. A coupling is the size of eQVzz/h, for the isotope's tabulated quadrupole moment Q (Stone, IAEA, INDC(NDS)-0833, 2021). A site's number counts its element's sites in the structure's order. The gradients are calculated with harder PAW data than usual, which can change the gradients at elements other than Pt by about a tenth.", "Spin–orbit coupling is left out, which can move the gradients at and beside Pt. In our tests it moved some heavy elements' by next to nothing, and Bi's in Bi₂Se₃ by over half.", "The gradients are those of the magnetic state, whose order, uneven filling of the orbitals or slight distortion can give a site a gradient or an asymmetry that the structure's symmetry forbids. Where it makes a site's atoms differ, the largest is given. An NQR line leaves out the hyperfine field of that order, which would split it.", "The remaining notes are on the crystal's structure and ground state.", "The magnetic orders were compared without spin–orbit coupling, which is strong on Ru, and can change which is lowest.", "r²SCAN can give a metal moments that are too large, or that the real one lacks, and can choose the wrong order."], "caution": "Some of these results are doubtful; see the notes after them.", "values": {"sites": {"Ru": {"Vzz_1e21_V_per_m2": 1.05, "asymmetry": 0.0, "isotope": "101Ru", "quadrupole_coupling_size_MHz": 11.7, "highest_NQR_line_MHz": 3.5}, "Zn": {"Vzz_1e21_V_per_m2": 0.11, "asymmetry": 0.0, "isotope": "67Zn", "quadrupole_coupling_size_MHz": 0.332, "highest_NQR_line_MHz": 0.1}}}, "structure": {"cell": {"a": 3.916, "c": 7.811}, "sites": [["Ru", "1a", 0, 0, 0], ["Pt", "1c", 0.5, 0.5, 0], ["Pt", "1d", 0.5, 0.5, 0.5], ["Pt", "4i", 0, 0.5, 0.2509], ["Zn", "1b", 0, 0, 0.5]], "relaxed_in": "r²SCAN", "starting_structure": "a calculated one from the Alexandria database"}, "ground_state": {"method": "r²SCAN", "program": "our DFT code", "energy_above_hull_meV_per_atom": 29, "magnetic_order": "ferromagnetic"}, "notes_on_the_results": {"notes": ["At Pt1, a coarser mesh of k-points changes the gradient by 14%.", "By Löwdin's projections, Pt1's d orbitals hold 8.93 electrons, and dxy + dx²−y² − (dxz + dyz)/2 − dz² is −0.01, with z along the axis of Vzz; Pt2's d orbitals hold 9.06 electrons, and dxy + dx²−y² − (dxz + dyz)/2 − dz² is +0.13, with z along the axis of Vzz; Pt3's d orbitals hold 9.00 electrons, and dxy + dx²−y² − (dxz + dyz)/2 − dz² is +0.06, with z along the axis of Vzz. These counts move charge from anions to cations, so they compare only between sites with like neighbours, and to about 0.03 electron. A positive imbalance makes Vzz more positive, but uneven p orbitals, which aren't counted, often outweigh it.", "The gradient at Pt1, Pt2 and Pt3 is what is left of large parts that cancel. In our repeats of gradients over 0.3 × 10²¹ V/m² that passed our other checks, our DFT code's and VASP's sizes differed by over a quarter at 3 of 36 sites of Pd and 12 of 55 of Pt.", "At Ru and Zn, a coarser mesh of k-points may change the gradient by up to a quarter, or by 0.04 × 10²¹ V/m² where it is small."]}, "run_times": {"this_property": ["Our DFT code, r²SCAN single point with electric field gradients, 2 runs (8 atoms, spin-polarised, 800 eV cutoff): 82 s (1,536 k-points) and 2.1 min (3,150 k-points) on 16 vCPUs (AMD EPYC).", "Our DFT code, r²SCAN single point (8 atoms, 810 k-points, spin-polarised): 92 s on 4 vCPUs (AMD EPYC).", "Together these used 62 vCPU-minutes."]}}